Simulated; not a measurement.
{"formula": "Pt7Zn12", "space_group": "Pbam", "property": "surface energy and work function", "of": {"face": "(1 0 0)", "termination": "half a plane of Zn, with Zn at 0.19 Å, Zn at 0.50 Å, 3 Zn at 0.86 Å, 2 Pt at 1.51 Å, 3 Pt at 1.77 Å, 2 Pt at 2.03 Å, 3 Zn at 2.69 Å, Zn at 3.04 Å, Zn at 3.35 Å and 2 Zn at 3.51 Å beneath it as cut"}, "method": {"name": "r²SCAN on a slab", "program": "dft", "known_error": "In our r²SCAN tests, work functions were 0.2 eV too low on average and up to 0.7 (37 faces of 16 crystals), and five elements' mean surface energies within 21% of measurement; compounds' are untested."}, "notes": ["The surface stress is rough: in our test on one face of a metal, it went from 0.8 to 1.9 N/m with the mesh and the thickness.", "The cut leaves half of one plane on each side, and a face that ends in a whole plane can have very different values.", "The cut breaks 30.0 Pt–Zn (2.59 to 2.88 Å) and 17.5 Zn–Zn (2.61 to 3.24 Å) bonds per nm², for the two new faces together.", "The slab is bare and stoichiometric. A learned potential (PET-OMat) chose its cut and starting positions, from which r²SCAN relaxed it, with its middle held. A reconstruction may have been missed, and no other thickness was tried.", "The values leave out spin–orbit coupling."], "structure": {"cell": {"a": 6.953, "b": 28.817, "c": 2.774}, "sites": [["Pt", "2a", 0, 0, 0], ["Pt", "4g", 0.0058, 0.1442, 0], ["Pt", "4g", 0.0381, 0.7188, 0], ["Pt", "4g", 0.0369, 0.5675, 0], ["Zn", "4h", 0.1236, 0.0713, 0.5], ["Zn", "4h", 0.1309, 0.6433, 0.5], ["Zn", "4h", 0.1399, 0.216, 0.5], ["Zn", "4h", 0.183, 0.492, 0.5], ["Zn", "4h", 0.2278, 0.8006, 0.5], ["Zn", "4h", 0.2547, 0.8986, 0.5]], "relaxed_in": "r²SCAN", "starting_structure": "a measured one from the Crystallography Open Database", "slab": {"atoms": 76, "thickness_A": 13.9, "surface_cell": {"a": 2.77, "b": 28.82, "gamma": 90.0}}}, "values": {"surface_energy_J_per_m2": 1.19, "work_function_eV": 4.34, "tensile_surface_stress_averaged_over_directions_N_per_m": 2.7, "outer_atoms_move_out_from_slab_middle_A": {"Zn": -0.3}}, "ground_state": {"method": "r²SCAN", "program": "dft", "energy_above_hull_meV_per_atom": 1, "magnetic_order": "none"}, "notes_on_the_results": {"notes": ["Relaxing forms new Pt–Zn bonds of 2.70 Å in place of severed ones.", "Another cut of this face gives 1.2 J/m², as the mean of its two sides."]}, "run_times": {"this_property": ["The learned potential PET-OMat, first guess at the structure, which DFT may not use (38 atoms): 11 s on 4 vCPUs (AMD EPYC).", "The learned potential PET-OMat, screening and relaxations of candidate slabs, 5 runs: from 82 s (at most 112 atoms, 1 face) to 4.0 min (at most 112 atoms, 5 faces) on 16 vCPUs (Intel Xeon), summing to 11 min.", "r²SCAN relaxation in a fixed cell, 5 runs (cell with vacuum): from 64 s (38 atoms, 78 k-points, 4 steps) to 5.2 min (76 atoms, 26 k-points, 4 steps) on 16 vCPUs, summing to 16 min.", "r²SCAN single point, 8 runs: from 73 s (38 atoms, 160 k-points, cell with vacuum) to 5.7 min (76 atoms, 40 k-points, cell with vacuum) on 16 vCPUs, summing to 23 min.", "Together these used 13 vCPU-hours.", "These runs were for 5 cuts of its faces together."]}}